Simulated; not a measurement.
{"molecule": "Et2O", "what": "How diethyl ether ionises, takes up an electron and breaks into ions, in the gas", "formula": "C4H10O", "smiles": "CCOCC", "about": "Each species is calculated as one molecule in vacuum, in its lowest form found. Molecules are chosen to fill series, and some have never been made.", "series": ["The ions of ethers, in the gas", "Ions by the loss of CH3 from ethers, in the gas", "Ions by the loss of H from ethers, in the gas"], "method": {"program": "PySCF 2.15.1, with density fitting. Our own code converges most of its orbitals, by direct minimisation, moves the atoms, and does some of its sums in a faster order.", "structures": "Relaxed in ωB97X-D3(BJ) and def2-TZVP (def2-SVP on C and H past 12 atoms), with core potentials beyond Kr, and with diffuse s and p functions for an anion. Differences of its forces gave the harmonic vibrations. Hirshfeld's charges and spins rest on spherical, spin-restricted Hartree–Fock atoms in their ground configurations, with fractional fillings.", "search": "A neutral's shapes, conformers and spins were searched with the learned potential OrbMol-v2, and then with DFT. Each ion was relaxed in its likely spins, first in def2-SVP, from the neutral's structure, from forms that the potential proposed and, with up to 8 atoms, from stretched and bent ones. It's the lowest form that any start reached, even if its bonds changed. Other isomers weren't searched for, and may lie lower.", "energies": "Differences of single points on those structures, with all electrons and scalar relativity (X2C), in x2c-TZVPPall with diffuse s, p and d functions (on H, x2c-TZVPall with a diffuse s). Each electronic state is the lowest found in ωB97X-D3(BJ), and the other methods start from it. Open shells are unrestricted, and so is a singlet where that was found to lower it. The main method is ωB97M-V, whose VV10 term is added after convergence, and B2GP-PLYP is a double hybrid. Each species has the spin that is lowest in ωB97M-V, unless all three other functionals put another lower. PBE0, and r²SCAN more so, tend to spread a hole or an extra electron too widely, which makes such ions too stable. An anion counts only if it holds its electron, in ωB97M-V and at its own structure, since the energy of one that doesn't depends on the basis.", "CCSD(T)": "On BHandHLYP's determinant of the same state, in x2c-QZVPPall with diffuse s to f functions (on H, x2c-TZVPPall with diffuse s and p). The empty orbitals are cut to the natural ones with fillings over about 10⁻⁴, and MP2 adds the rest. The valence is correlated, with the outer core of groups 1 to 12 and the filled d shell of groups 13 and 14. It isn't extrapolated to a complete basis.", "shared_terms": "Every method's value includes the same spin–orbit shift, from two-component X2C with Boettger's screening, in a split-valence basis, with 30% exact and 70% non-collinear Slater exchange, whose spin part is scaled where a transition metal's spin would otherwise change. In tests that scaling itself lowered a state by up to 0.14 eV (2% of an ionisation energy), and which states had it isn't recorded. The shift can also miss much of a degenerate level's lowering, which matters most in small radicals of heavy metals. Adiabatic values and thresholds are for 0 K, with the same unscaled zero-point energies. Vertical ones have none. An affinity is positive where the anion lies below the neutral.", "neutrals_whose_search_was_refined_in_PBE0-D3(BJ)_in_dft": ["CH3", "OEt", "C2H5"]}, "checks_against_measurements": ["On 58 measured vertical ionisation energies of main-group molecules (all closed-shell, and mostly halides, hydrides and organics), ωB97M-V is off by a mean of 0.14 eV (1.3%), which passes the limit of 3% that was set beforehand, as do its trends. Its mean signed error is -0.7%, and its largest is 0.64 eV. Its differences between related molecules are 8% off, and 123 of the 123 that are clearly not zero have the right sign. The other methods' mean errors are PBE0-D3(BJ) 2.6% on 58, r²SCAN-D4 3.9% on 58, B2GP-PLYP-D3(BJ) 1.5% on 58, CCSD(T) 0.8% on 57.", "On 34 measured adiabatic ionisation energies of main-group molecules (mostly small hydrides, halides and alkyls, and none of Ga, In, Sn or Zn), ωB97M-V is off by a mean of 0.16 eV (1.6%), which passes the limit of 3% that was set beforehand, as do its trends. Its mean signed error is -1.5%, and its largest is 0.49 eV. Its differences between related molecules are 6% off, and 62 of the 63 that are clearly not zero have the right sign. The other methods' mean errors are PBE0-D3(BJ) 2.0% on 52, r²SCAN-D4 2.6% on 52, B2GP-PLYP-D3(BJ) 1.4% on 52, CCSD(T) 0.7% on 52. Cases that ωB97M-V was probably fitted to don't count for it.", "On 16 measured thresholds of dissociative ionisation (of halomethanes, three hydrides and three carbonyls), ωB97M-V is off by a mean of 0.25 eV (2.1%), which passes the limit of 3% that was set beforehand, as do its trends. Its mean signed error is -2.1%, and its largest is 0.86 eV. Its differences between related molecules are 8% off, and 20 of the 21 that are clearly not zero have the right sign. The other methods' mean errors are PBE0-D3(BJ) 0.8% on 16, r²SCAN-D4 2.1% on 16, B2GP-PLYP-D3(BJ) 4.0% on 16, CCSD(T) 1.0% on 14.", "Vertical affinities and the other thresholds have no check of their own."], "check_of_the_search": "120 of these molecules, of up to 25 atoms, were drawn at random and calculated again from other starts, with twice the search. Of 63 main-group ones, 59 kept their ionisation energies and adiabatic affinity within 0.05 eV (about 0.5% of an ionisation energy), and in 1 a value changed by over 0.2 eV or only one search found the ion. Of 57 with a transition metal, 54 kept their ionisation energies and adiabatic affinity within 0.05 eV (about 0.5% of an ionisation energy), and in none a value changed by over 0.2 eV or only one search found the ion.", "check_in_a_second_code": "Psi4 1.11 repeated ωB97M-V's single points for 56 small molecules drawn at random, from its own first guess and with no search for the electronic state. Of 99 adiabatic ionisation energies and affinities, 88 agree within 0.02 eV (about 0.2% of an ionisation energy, or 1% of an affinity), and 9 differ by over 0.1 eV. In 8 of those Psi4's total energies are the higher, as they would be if it stopped in a higher state. The median difference is 0.3 meV. ", "doubts": ["Some of these results are doubtful; see the notes after them."], "ionisation": {"vertical_ionisation_energy": {"eV": {"ωB97M-V": 9.66, "PBE0-D3(BJ)": 9.49, "r²SCAN-D4": 9.35, "B2GP-PLYP-D3(BJ)": 9.78, "CCSD(T)": 9.86}, "agreement": "They agree on its sign, and span 0.51 eV (5% of ωB97M-V's).", "of_which_eV": {"spin–orbit": 0.0}}, "adiabatic_ionisation_energy": {"eV": {"ωB97M-V": 9.34, "PBE0-D3(BJ)": 9.15, "r²SCAN-D4": 9.01, "B2GP-PLYP-D3(BJ)": 9.47, "CCSD(T)": 9.56}, "agreement": "They agree on its sign, and span 0.55 eV (6% of ωB97M-V's).", "of_which_eV": {"zero-point": -0.11, "spin–orbit": 0.0}}, "the_ion's_relaxation_from_the_neutral's_structure_in_ωB97M-V_eV": -0.21, "the_orbital_that_is_emptied_in_ωB97M-V": {"percent_on": {"O 2p": 67, "H 1s": 25, "C 2p": 7}, "rms_radius_Å": 1.4, "without_that_electron_it_is_a": "doublet"}}, "attachment": {"notes": ["At the neutral's structure, Et2O⁻ isn't bound in these calculations, so no vertical affinity is given.", "No form of Et2O⁻ was found that holds its electron and lies less than 1 eV above Et2O, in ωB97X-D3(BJ) and without zero-point energy."]}, "breaking": {"a_threshold_is": "The least energy that an electron has to bring, for two parts at rest in their lowest forms. An ion can appear later than that, since no barrier or rate of breaking is calculated, and attachment happens only at the molecule's resonances, which aren't calculated either. A negative threshold means that the step gives out energy. To break a bond into neutrals or an ion pair, an electron usually has to excite the molecule first, which can take several eV more than the energy given. Only the breaks that are listed were calculated, and another, such as one within a ligand or the loss of H2 or HX, may need less.", "breaks": [{"parts": [{"species": "CH3CH2OCH2", "spins": {"CH3CH2OCH2": "doublet", "CH3CH2OCH2⁺": "singlet", "CH3CH2OCH2⁻": "singlet"}, "in_ωB97M-V_eV": {"adiabatic ionisation energy": 6.74, "adiabatic electron affinity": -0.1}}, {"species": "CH3", "name": "methyl radical", "spins": {"CH3": "doublet", "CH3⁺": "singlet", "CH3⁻": "singlet"}, "in_ωB97M-V_eV": {"adiabatic ionisation energy": 9.74, "adiabatic electron affinity": 0.05}}], "thresholds": [{"bond dissociation energy at 0 K": "Et2O → CH3CH2OCH2 + CH3", "eV": {"ωB97M-V": 3.67, "PBE0-D3(BJ)": 3.57, "r²SCAN-D4": 3.33, "B2GP-PLYP-D3(BJ)": 3.57, "CCSD(T)": 3.67}, "agreement": "They agree on its sign, and span 0.34 eV (9% of ωB97M-V's).", "of_which_eV": {"zero-point": -0.35, "spin–orbit": 0.0}}, {"dissociative ionisation": "e⁻ + Et2O → CH3CH2OCH2⁺ + CH3 + 2 e⁻", "eV": {"ωB97M-V": 10.41, "PBE0-D3(BJ)": 10.46, "r²SCAN-D4": 10.28, "B2GP-PLYP-D3(BJ)": 10.31, "CCSD(T)": 10.43}, "agreement": "They agree on its sign, and span 0.18 eV (2% of ωB97M-V's).", "of_which_eV": {"zero-point": -0.27, "spin–orbit": 0.0}, "dissociation_energy_of_Et2O⁺_into_these_in_ωB97M-V_eV": 1.07}, {"dissociative ionisation": "e⁻ + Et2O → CH3CH2OCH2 + CH3⁺ + 2 e⁻", "eV": {"ωB97M-V": 13.41, "PBE0-D3(BJ)": 13.56, "r²SCAN-D4": 13.48, "B2GP-PLYP-D3(BJ)": 13.34, "CCSD(T)": 13.48}, "agreement": "They agree on its sign, and span 0.22 eV (2% of ωB97M-V's).", "of_which_eV": {"zero-point": -0.3, "spin–orbit": 0.0}, "dissociation_energy_of_Et2O⁺_into_these_in_ωB97M-V_eV": 4.06}, {"dissociative attachment": "e⁻ + Et2O → CH3CH2OCH2⁻ + CH3", "eV": {"ωB97M-V": 3.77, "PBE0-D3(BJ)": 3.83, "r²SCAN-D4": 3.59, "B2GP-PLYP-D3(BJ)": 3.77, "CCSD(T)": 3.75}, "agreement": "They agree on its sign, and span 0.24 eV (6% of ωB97M-V's).", "of_which_eV": {"zero-point": -0.41, "spin–orbit": 0.0}}, {"dissociative attachment": "e⁻ + Et2O → CH3CH2OCH2 + CH3⁻", "eV": {"ωB97M-V": 3.62, "PBE0-D3(BJ)": 3.64, "r²SCAN-D4": 3.46, "B2GP-PLYP-D3(BJ)": 3.61, "CCSD(T)": 3.62}, "agreement": "They agree on its sign, and span 0.18 eV (5% of ωB97M-V's).", "of_which_eV": {"zero-point": -0.38, "spin–orbit": 0.0}}, {"ion pair": "e⁻ + Et2O → CH3CH2OCH2⁺ + CH3⁻ + e⁻", "eV": {"ωB97M-V": 10.36, "PBE0-D3(BJ)": 10.53, "r²SCAN-D4": 10.41, "B2GP-PLYP-D3(BJ)": 10.36, "CCSD(T)": 10.37}, "agreement": "They agree on its sign, and span 0.17 eV (2% of ωB97M-V's).", "of_which_eV": {"zero-point": -0.3, "spin–orbit": 0.0}}]}, {"parts": [{"species": "OEt", "name": "ethoxyl radical", "spins": {"OEt": "doublet", "OEt⁺": "singlet", "OEt⁻": "singlet"}, "in_ωB97M-V_eV": {"adiabatic ionisation energy, to OEt⁺ (rearranged)": 6.28, "adiabatic electron affinity": 1.55}, "notes": ["OEt⁺ has 1 stretched or broken C–H bond (1.89 Å) and 1 new O–H contact at a bonding distance (0.98 Å).", "In the search's def2-SVP, the lowest form with the neutral's bonds is a triplet 3.9 eV higher, which may not be a minimum."]}, {"species": "C2H5", "name": "ethyl radical", "spins": {"C2H5": "doublet", "C2H5⁺": "singlet", "C2H5⁻": "singlet"}, "in_ωB97M-V_eV": {"adiabatic ionisation energy": 7.99, "adiabatic electron affinity": -0.24}}], "thresholds": [{"bond dissociation energy at 0 K": "Et2O → OEt + C2H5", "eV": {"ωB97M-V": 3.52, "PBE0-D3(BJ)": 3.36, "r²SCAN-D4": 3.18, "B2GP-PLYP-D3(BJ)": 3.5, "CCSD(T)": 3.62}, "agreement": "They agree on its sign, and span 0.44 eV (12% of ωB97M-V's).", "of_which_eV": {"zero-point": -0.36, "spin–orbit": 0.0}}, {"dissociative ionisation": "e⁻ + Et2O → OEt⁺ (rearranged) + C2H5 + 2 e⁻", "eV": {"ωB97M-V": 9.8, "PBE0-D3(BJ)": 9.77, "r²SCAN-D4": 9.62, "B2GP-PLYP-D3(BJ)": 9.79, "CCSD(T)": 9.93}, "agreement": "They agree on its sign, and span 0.31 eV (3% of ωB97M-V's).", "of_which_eV": {"zero-point": -0.24, "spin–orbit": 0.0}, "dissociation_energy_of_Et2O⁺_into_these_in_ωB97M-V_eV": 0.46}, {"dissociative ionisation": "e⁻ + Et2O → OEt + C2H5⁺ + 2 e⁻", "eV": {"ωB97M-V": 11.52, "PBE0-D3(BJ)": 11.53, "r²SCAN-D4": 11.47, "B2GP-PLYP-D3(BJ)": 11.59, "CCSD(T)": 11.71}, "agreement": "They agree on its sign, and span 0.24 eV (2% of ωB97M-V's).", "of_which_eV": {"zero-point": -0.32, "spin–orbit": 0.0}, "dissociation_energy_of_Et2O⁺_into_these_in_ωB97M-V_eV": 2.18}, {"dissociative attachment": "e⁻ + Et2O → OEt⁻ + C2H5", "eV": {"ωB97M-V": 1.98, "PBE0-D3(BJ)": 1.9, "r²SCAN-D4": 1.68, "B2GP-PLYP-D3(BJ)": 1.9, "CCSD(T)": 1.96}, "agreement": "They agree on its sign, and span 0.30 eV (15% of ωB97M-V's).", "of_which_eV": {"zero-point": -0.35, "spin–orbit": 0.0}}, {"dissociative attachment": "e⁻ + Et2O → OEt + C2H5⁻", "eV": {"ωB97M-V": 3.77, "PBE0-D3(BJ)": 3.75, "r²SCAN-D4": 3.62, "B2GP-PLYP-D3(BJ)": 3.84, "CCSD(T)": 3.84}, "agreement": "They agree on its sign, and span 0.22 eV (6% of ωB97M-V's).", "of_which_eV": {"zero-point": -0.4, "spin–orbit": 0.0}}, {"ion pair": "e⁻ + Et2O → OEt⁻ + C2H5⁺ + e⁻", "eV": {"ωB97M-V": 9.97, "PBE0-D3(BJ)": 10.07, "r²SCAN-D4": 9.97, "B2GP-PLYP-D3(BJ)": 9.98, "CCSD(T)": 10.05}, "agreement": "They agree on its sign, and span 0.10 eV (1% of ωB97M-V's).", "of_which_eV": {"zero-point": -0.32, "spin–orbit": 0.0}}]}, {"parts": [{"species": "CH3CHOCH2CH3", "spins": {"CH3CHOCH2CH3": "doublet", "CH3CHOCH2CH3⁺": "singlet", "CH3CHOCH2CH3⁻": "singlet"}, "in_ωB97M-V_eV": {"adiabatic ionisation energy": 6.07, "adiabatic electron affinity": -0.21}}, {"species": "H", "name": "hydrogen atom", "spins": {"H": "doublet", "H⁺": "singlet", "H⁻": "singlet"}, "in_ωB97M-V_eV": {"adiabatic ionisation energy": 13.45, "adiabatic electron affinity": 0.76}}], "thresholds": [{"bond dissociation energy at 0 K": "Et2O → CH3CHOCH2CH3 + H", "eV": {"ωB97M-V": 3.98, "PBE0-D3(BJ)": 3.82, "r²SCAN-D4": 3.77, "B2GP-PLYP-D3(BJ)": 3.92, "CCSD(T)": 4.03}, "agreement": "They agree on its sign, and span 0.26 eV (7% of ωB97M-V's).", "of_which_eV": {"zero-point": -0.38, "spin–orbit": 0.0}}, {"dissociative ionisation": "e⁻ + Et2O → CH3CHOCH2CH3⁺ + H + 2 e⁻", "eV": {"ωB97M-V": 10.05, "PBE0-D3(BJ)": 10.01, "r²SCAN-D4": 10.0, "B2GP-PLYP-D3(BJ)": 10.0, "CCSD(T)": 10.15}, "agreement": "They agree on its sign, and span 0.15 eV (1% of ωB97M-V's).", "of_which_eV": {"zero-point": -0.33, "spin–orbit": 0.0}, "dissociation_energy_of_Et2O⁺_into_these_in_ωB97M-V_eV": 0.71}, {"dissociative ionisation": "e⁻ + Et2O → CH3CHOCH2CH3 + H⁺ + 2 e⁻", "eV": {"ωB97M-V": 17.44, "PBE0-D3(BJ)": 17.46, "r²SCAN-D4": 17.38, "B2GP-PLYP-D3(BJ)": 17.5, "CCSD(T)": 17.63}, "agreement": "They agree on its sign, and span 0.25 eV (1% of ωB97M-V's).", "of_which_eV": {"zero-point": -0.38, "spin–orbit": 0.0}, "dissociation_energy_of_Et2O⁺_into_these_in_ωB97M-V_eV": 8.09}, {"dissociative attachment": "e⁻ + Et2O → CH3CHOCH2CH3⁻ + H", "eV": {"ωB97M-V": 4.19, "PBE0-D3(BJ)": 4.2, "r²SCAN-D4": 4.14, "B2GP-PLYP-D3(BJ)": 4.22, "CCSD(T)": 4.19}, "agreement": "They agree on its sign, and span 0.08 eV (2% of ωB97M-V's).", "of_which_eV": {"zero-point": -0.45, "spin–orbit": 0.0}}, {"dissociative attachment": "e⁻ + Et2O → CH3CHOCH2CH3 + H⁻", "eV": {"ωB97M-V": 3.22, "PBE0-D3(BJ)": 3.24, "r²SCAN-D4": 3.09, "B2GP-PLYP-D3(BJ)": 3.41, "CCSD(T)": 3.31}, "agreement": "They agree on its sign, and span 0.32 eV (10% of ωB97M-V's).", "of_which_eV": {"zero-point": -0.38, "spin–orbit": 0.0}}, {"ion pair": "e⁻ + Et2O → CH3CHOCH2CH3⁺ + H⁻ + e⁻", "eV": {"ωB97M-V": 9.29, "PBE0-D3(BJ)": 9.43, "r²SCAN-D4": 9.32, "B2GP-PLYP-D3(BJ)": 9.49, "CCSD(T)": 9.43}, "agreement": "They agree on its sign, and span 0.20 eV (2% of ωB97M-V's).", "of_which_eV": {"zero-point": -0.33, "spin–orbit": 0.0}}]}, {"parts": [{"species": "CH3CH2OCH2CH2", "spins": {"CH3CH2OCH2CH2": "doublet", "CH3CH2OCH2CH2⁺": "singlet", "CH3CH2OCH2CH2⁻": "singlet"}, "in_ωB97M-V_eV": {"adiabatic ionisation energy, to CH3CH2OCH2CH2⁺ (rearranged)": 5.73, "adiabatic electron affinity, to CH3CH2OCH2CH2⁻ (as loosely held pieces)": 1.13}, "notes": ["CH3CH2OCH2CH2⁺ has 1 stretched or broken C–H bond (2.09 Å) and 1 new C–H contact at a bonding distance (1.11 Å).", "In the search's def2-SVP, the lowest form with the neutral's bonds is a singlet 2.4 eV higher, which may not be a minimum.", "CH3CH2OCH2CH2⁻ has 1 stretched or broken C–O bond (2.99 Å). Without the long bond, its pieces are C2H4 (Hirshfeld charge -0.16) and C2H5O (Hirshfeld charge -0.84)."]}, {"species": "H", "name": "hydrogen atom", "spins": {"H": "doublet", "H⁺": "singlet", "H⁻": "singlet"}, "in_ωB97M-V_eV": {"adiabatic ionisation energy": 13.45, "adiabatic electron affinity": 0.76}}], "thresholds": [{"bond dissociation energy at 0 K": "Et2O → CH3CH2OCH2CH2 + H", "eV": {"ωB97M-V": 4.32, "PBE0-D3(BJ)": 4.17, "r²SCAN-D4": 4.09, "B2GP-PLYP-D3(BJ)": 4.24, "CCSD(T)": 4.33}, "agreement": "They agree on its sign, and span 0.24 eV (6% of ωB97M-V's).", "of_which_eV": {"zero-point": -0.44, "spin–orbit": 0.0}}, {"dissociative ionisation": "e⁻ + Et2O → CH3CH2OCH2CH2⁺ (rearranged) + H + 2 e⁻", "eV": {"ωB97M-V": 10.05, "PBE0-D3(BJ)": 10.01, "r²SCAN-D4": 10.0, "B2GP-PLYP-D3(BJ)": 10.0, "CCSD(T)": 10.15}, "agreement": "They agree on its sign, and span 0.15 eV (1% of ωB97M-V's).", "of_which_eV": {"zero-point": -0.32, "spin–orbit": 0.0}, "dissociation_energy_of_Et2O⁺_into_these_in_ωB97M-V_eV": 0.71}, {"dissociative ionisation": "e⁻ + Et2O → CH3CH2OCH2CH2 + H⁺ + 2 e⁻", "eV": {"ωB97M-V": 17.77, "PBE0-D3(BJ)": 17.81, "r²SCAN-D4": 17.7, "B2GP-PLYP-D3(BJ)": 17.82, "CCSD(T)": 17.93}, "agreement": "They agree on its sign, and span 0.23 eV (1% of ωB97M-V's).", "of_which_eV": {"zero-point": -0.44, "spin–orbit": 0.0}, "dissociation_energy_of_Et2O⁺_into_these_in_ωB97M-V_eV": 8.43}, {"dissociative attachment": "e⁻ + Et2O → CH3CH2OCH2CH2⁻ (as loosely held pieces) + H", "eV": {"ωB97M-V": 3.19, "PBE0-D3(BJ)": 3.22, "r²SCAN-D4": 3.11, "B2GP-PLYP-D3(BJ)": 3.11, "CCSD(T)": 3.12}, "agreement": "They agree on its sign, and span 0.11 eV (3% of ωB97M-V's).", "of_which_eV": {"zero-point": -0.54, "spin–orbit": 0.0}}, {"dissociative attachment": "e⁻ + Et2O → CH3CH2OCH2CH2 + H⁻", "eV": {"ωB97M-V": 3.55, "PBE0-D3(BJ)": 3.59, "r²SCAN-D4": 3.42, "B2GP-PLYP-D3(BJ)": 3.73, "CCSD(T)": 3.61}, "agreement": "They agree on its sign, and span 0.31 eV (9% of ωB97M-V's).", "of_which_eV": {"zero-point": -0.44, "spin–orbit": 0.0}}, {"ion pair": "e⁻ + Et2O → CH3CH2OCH2CH2⁺ (rearranged) + H⁻ + e⁻", "eV": {"ωB97M-V": 9.29, "PBE0-D3(BJ)": 9.43, "r²SCAN-D4": 9.32, "B2GP-PLYP-D3(BJ)": 9.5, "CCSD(T)": 9.43}, "agreement": "They agree on its sign, and span 0.21 eV (2% of ωB97M-V's).", "of_which_eV": {"zero-point": -0.32, "spin–orbit": 0.0}}]}], "notes": ["In ωB97M-V the lowest dissociative ionisation here is e⁻ + Et2O → OEt⁺ (rearranged) + C2H5 + 2 e⁻, at 9.80 eV. It's the lowest in the other methods too.", "Of the thresholds given, the lowest whose ion keeps its own bonds is e⁻ + Et2O → CH3CHOCH2CH3⁺ + H + 2 e⁻, at 10.05 eV.", "In ωB97M-V the lowest dissociative attachment here is e⁻ + Et2O → OEt⁻ + C2H5, at 1.98 eV. It's the lowest in the other methods too."]}, "structures": [{"species": "Et2O", "spin": "singlet", "starts_relaxed": {"by the learned potential": 32, "by DFT": 2}, "in_ωB97X-D3(BJ)": {"parts": [{"part": "CH3", "count": 1, "distances_Å": {"C–H": [1.101, 1.101, 1.101]}, "Hirshfeld_charge_e": 0.02}, {"part": "CH2", "count": 1, "distances_Å": {"C–C": 1.517, "C–H": [1.109, 1.109]}, "Hirshfeld_charge_e": 0.07}, {"part": "O", "count": 1, "distances_Å": {"C–O": [1.414, 1.414]}, "Hirshfeld_charge_e": -0.18}, {"part": "CH2", "count": 1, "distances_Å": {"C–H": [1.109, 1.109]}, "Hirshfeld_charge_e": 0.07}, {"part": "CH3", "count": 1, "distances_Å": {"C–C": 1.517, "C–H": [1.101, 1.101, 1.101]}, "Hirshfeld_charge_e": 0.02}], "zero_point_energy_eV": 3.742, "atoms_Å": "C 0.000 0.000 0.000; C -1.053 0.369 1.027; O -2.311 -0.107 0.588; C -3.358 0.193 1.490; C -4.659 -0.356 0.937; H -0.238 0.450 -0.976; H 0.991 0.360 0.318; H 0.049 -1.092 -0.127; H -0.807 -0.072 2.015; H -1.094 1.469 1.167; H -3.139 -0.250 2.484; H -3.428 1.291 1.636; H -5.493 -0.135 1.622; H -4.593 -1.447 0.806; H -4.883 0.095 -0.042"}}, {"species": "Et2O⁺", "spin": "doublet", "⟨S²⟩_in_ωB97M-V": 0.75, "starts_relaxed": {"by the learned potential": 48, "by DFT": 3}, "in_ωB97X-D3(BJ)": {"parts": [{"part": "CH3", "count": 1, "distances_Å": {"C–H": [1.1, 1.101, 1.101]}, "Hirshfeld_charge_e": 0.15, "Hirshfeld_spin": 0.02}, {"part": "CH2", "count": 1, "distances_Å": {"C–C": 1.503, "C–H": [1.115, 1.115]}, "Hirshfeld_charge_e": 0.32, "Hirshfeld_spin": 0.2}, {"part": "O", "count": 1, "distances_Å": {"C–O": [1.414, 1.422]}, "Hirshfeld_charge_e": 0.11, "Hirshfeld_spin": 0.61}, {"part": "CH2", "count": 1, "distances_Å": {"C–H": [1.112, 1.112]}, "Hirshfeld_charge_e": 0.28, "Hirshfeld_spin": 0.17}, {"part": "CH3", "count": 1, "distances_Å": {"C–C": 1.506, "C–H": [1.099, 1.099, 1.1]}, "Hirshfeld_charge_e": 0.14, "Hirshfeld_spin": 0.01}], "zero_point_energy_eV": 3.633, "atoms_Å": "C 0.000 0.000 0.000; C -0.026 -1.113 1.010; O -1.277 -1.631 1.417; C -2.505 -1.134 0.900; C -3.676 -1.860 1.506; H -0.440 -0.300 -0.964; H -0.507 0.907 0.365; H 1.053 0.259 -0.182; H 0.459 -0.868 1.984; H 0.525 -2.032 0.703; H -2.427 -1.226 -0.206; H -2.493 -0.038 1.087; H -3.639 -2.934 1.276; H -3.706 -1.722 2.597; H -4.602 -1.446 1.079"}}], "notes_on_the_results": {"doubts": ["OEt keeps 1 imaginary mode, of up to 64i cm⁻¹, which pushing the atoms that way didn't remove."]}, "run_times": ["search over shapes, conformers and spins, with the learned potential OrbMol-v2, 4 runs (11 to 15 atoms): 31 to 34 s each on 4 vCPUs (AMD EPYC).", "ωB97X-D3(BJ) relaxations of a neutral species, with its vibrations, and its single points in four functionals and with spin–orbit coupling, and its ions at that structure, its Hartree–Fock orbitals and its dipole in small fields, in PySCF, 8 runs (1 to 15 atoms): 6 to 798 s each on 4 vCPUs (AMD EPYC, Intel Xeon).", "CCSD(T) in a quadruple-zeta basis, in PySCF, 16 runs (11 to 15 atoms): 28 to 1,324 s each on 8 vCPUs (AMD EPYC).", "search over the ions' shapes, conformers and spins, with the learned potential OrbMol-v2, 7 runs (4 to 15 atoms): 24 to 271 s each on 4 vCPUs (AMD EPYC, Intel Xeon).", "ωB97X-D3(BJ) relaxations of a cation, with its vibrations, and its single points in four functionals and with spin–orbit coupling, in PySCF, 8 runs (1 to 15 atoms): 4 to 491 s each on 4 vCPUs (AMD EPYC).", "ωB97X-D3(BJ) relaxations of an anion, in PySCF (15 atoms): 125 s on 4 vCPUs (AMD EPYC).", "ωB97X-D3(BJ) relaxations of an anion, with its vibrations, and its single points in four functionals and with spin–orbit coupling, in PySCF, 7 runs (1 to 14 atoms): 4 to 925 s each on 4 vCPUs (AMD EPYC, Intel Xeon).", "CCSD(T) in a quadruple-zeta basis, in PySCF, 12 runs (1 to 8 atoms): 4 to 244 s each on 4 vCPUs (AMD EPYC)."]}